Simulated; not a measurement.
{"formula": "V2Pd2Pt", "space_group": "Cmmm", "property": "relaxed structure and formation energy", "method": {"name": "r²SCAN", "program": "dft", "known_error": "On magnetic metals in our tests, it missed measured formation enthalpies by 0.08 eV per atom and volumes by 2% on average. Its competing phases and elements may have used any of our builds. Put on one zero, their energies agreed within 0.13 meV per atom in nine of ten, but about one magnetic run in fifty ended in another state."}, "notes": ["A learned potential took the relaxation's first steps, and DFT finished it. No distortion of lower symmetry was looked for, except any that an order of spins or orbitals brings, so the crystal may be unstable against one.", "The values with spin–orbit coupling rest on a further run, with no atom moved and the spins started along c. All the others leave it out.", "The hull is built from a list of measured and predicted phases of these elements, in the same method. Most of those were relaxed by a learned potential and then loosely by DFT, which in a few left the potential's cell as it was.", "In our tests the cohesive energies of 22 transition metals missed by 0.4 eV per atom on average, and a compound carries its elements' errors in proportion.", "The states at the Fermi level are averaged over about 0.1 eV.", "The formation energy is relative to bcc V, fcc Pd (ferromagnetic in r²SCAN, unlike the real metal; the moments lower that metal by about 10 meV per Pd atom) and fcc Pt.", "Our list of phases has no other structure of this formula, so none was compared.", "r²SCAN can give a metal moments that are too large, or that the real one lacks, and can choose the wrong order."], "values": {"formation_energy_eV_per_atom": -0.37, "energy_above_hull_meV_per_atom": 90, "cohesive_energy_eV_per_atom": 5.01, "band_gap_eV": 0.0, "states_at_fermi_level_per_eV_per_atom": 0.8, "unenhanced_sommerfeld_coefficient_mJ_per_K2_per_mol_of_atoms": 1.88, "density_g_per_cm3": 11.52, "volume_Å3_per_atom": 14.7, "magnetic_order": "antiferromagnetic", "kind_of_order_is_decided_in_this_method": true, "net_moment_μB_per_formula_unit": 0.0, "formation_energy_with_spin_orbit_eV_per_atom": -0.366, "band_gap_with_spin_orbit_eV": 0.0, "states_at_fermi_level_with_spin_orbit_per_eV_per_atom": 0.8, "dimensions_of_bonding": 3, "is_polar": false, "nearest_neighbours_Å": {"V–Pd": 2.66, "Pt–Pt": 2.72}, "neighbours": {"V": "4 Pd at 2.66 Å, 4 V at 2.72 Å and 4 Pt at 2.72 Å [cuboctahedron]", "Pd": "4 V at 2.66 Å and 6 Pd (4 at 2.72 and 2 at 2.77 Å)", "Pt": "4 Pt at 2.72 Å and 8 V at 2.72 Å [cuboctahedron]"}, "shortest_distances_of_other_pairs_Å": {"Pd–Pt": 3.77}, "lowest_mixture_of_other_formulas": [{"formula": "VPd2", "space_group": "Immm", "share_of_atoms": 0.6, "formation_energy_eV_per_atom": -0.314, "structure_is_from": "the Materials Project"}, {"formula": "VPt", "space_group": "Pmma", "share_of_atoms": 0.4, "formation_energy_eV_per_atom": -0.678, "structure_is_from": "the Materials Project"}], "energy_above_that_mixture_meV_per_atom": 90}, "structure": {"cell": {"a": 2.717, "b": 19.897, "c": 2.719}, "sites": [["V", "4i", 0, 0.097, 0], ["Pd", "4j", 0, 0.3106, 0.5], ["Pt", "2c", 0.5, 0, 0.5]], "relaxed_in": "r²SCAN", "before_relaxation": {"source": "a calculated one from the Alexandria database", "space_group": "Cmmm", "cell": {"a": 2.719, "b": 19.999, "c": 2.72}, "sites": [["V", "4i", 0, 0.0972, 0], ["Pd", "4j", 0, 0.3109, 0.5], ["Pt", "2c", 0.5, 0, 0.5]]}}, "run_times": {"relaxation_and_ground_state": ["The learned potential PET-OMat, first guess at the structure, which DFT may not use (5 atoms): 9 s on 4 vCPUs (AMD EPYC).", "r²SCAN single point, 10 runs (5 atoms): from 7 s (800 k-points, light settings) to 23 s (720 k-points, spin-polarised, light settings) on 4 vCPUs, summing to 2.3 min.", "r²SCAN single point, 6 runs (10 atoms, spin-polarised): from 12 s (400 k-points, light settings) to 42 s (800 k-points) on 16 vCPUs, summing to 2.4 min.", "r²SCAN relaxation, 8 runs: from 11 s (5 atoms, 1,440 k-points, 5 steps) to 31 s (10 atoms, 300 k-points, spin-polarised, 6 steps) on 16 vCPUs (AMD EPYC), summing to 2.5 min.", "r²SCAN single point with band energies (10 atoms, 800 k-points, bands at 417 k-points, spin-polarised): 46 s on 16 vCPUs (AMD EPYC).", "r²SCAN single point with density of states (10 atoms, 147 k-points, 1,176-point k-mesh for the density of states, spin-polarised): 24 s on 16 vCPUs (AMD EPYC).", "r²SCAN+SOC single point with density of states (10 atoms, 147 k-points, 1,176-point k-mesh for the density of states): 92 s on 16 vCPUs (AMD EPYC).", "Together these used 2.2 vCPU-hours."]}}